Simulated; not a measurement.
{"formula": "Li2NiH5", "space_group": "Cmcm", "property": "effective masses", "method": {"name": "r²SCAN without spin–orbit coupling or phonons, as the bare bands' conductivity masses, averaged over each edge's carriers at 300 K", "program": "The DFT code and BoltzTraP2 26.3.1", "known_error": "Our tests don't cover masses that fail their checks, or that are from a gap under 0.1 eV."}, "notes": ["The remaining notes are on the crystal's structure and ground state.", "r²SCAN can choose the wrong magnetic order, or give one to a crystal that really has none."], "caution": "Some of these results are doubtful; see the notes after them.", "structure": {"cell": {"a": 3.458, "b": 8.949, "c": 8.233}, "sites": [["Li", "8f", 0, 0.1498, 0.0811], ["Ni", "4c", 0, 0.8235, 0.25], ["H", "4c", 0, 0.321, 0.25], ["H", "8f", 0, 0.0552, 0.626], ["H", "8f", 0, 0.2922, 0.6176]], "relaxed_in": "r²SCAN", "starting_structure": "a calculated one from the Alexandria database"}, "values": {"electron_mass_mₑ": null, "hole_mass_mₑ": null}, "ground_state": {"method": "r²SCAN", "program": "dft", "energy_above_hull_meV_per_atom": 49, "magnetic_order": "antiferromagnetic"}, "notes_on_the_results": {"notes": ["Carrier masses, by BoltzTraP2 on the DFT code's bands in r²SCAN without spin–orbit coupling, whose gap is 0.08 eV. They are averaged over the carriers in all of a band edge's valleys at 300 K, with one relaxation time, and over magnetic domains. The figures in these notes are only a guide, and aren't given as values.", "Electrons: 0.098 mₑ along a, 1.38 along c and 1.82 along b, with a harmonic mean of 0.26. Their density-of-states mass, with all bands and valleys, is 3.70 mₑ. At the edge's own wavevector, the next band of its spin lies 0.08 eV higher. Among the states within 0.1 eV of the edge, that vertical distance falls to zero.", "Holes: 0.040 mₑ along a, 2.08 along c and 5.82 along b, with a harmonic mean of 0.12. Their density-of-states mass, with all bands and valleys, is 0.73 mₑ. At the edge's own wavevector, the next band of its spin lies 0.19 eV lower. Among the states within 0.1 eV of the edge, that vertical distance falls to about 0.10 eV.", "The magnetic cell is twice as large as the crystal's primitive cell. That folds the bands, so the next band can be the same one, brought from another wavevector.", "The interpolation failed our checks on a uniform k-mesh of 210 points, so these masses are from one of 600, with any finer points near the band edges.", "With a gap under 0.1 eV the masses are unsure, since a slight error in the levels could close it, or change a light mass greatly.", "A check of the slopes at some points suggests that the interpolation makes the electrons about 11% too heavy.", "A check of the slopes at some points suggests that the interpolation makes the holes about 9% too heavy.", "The remaining notes are on the crystal's structure and ground state.", "In r²SCAN, a gap as narrow as this crystal's is often half the real one, or less."]}, "run_times": {"this_property": ["r²SCAN single point with band energies, 16 runs (32 atoms, 400 k-points, spin-polarised): from 31 s (bands at 72 k-points) to 64 s (bands at 320 k-points) on 16 vCPUs (Intel Xeon), summing to 13 min.", "BoltzTraP2, band interpolation and Boltzmann transport (32 atoms, 12 bands, 724 irreducible k-points): 27 s on 4 vCPUs (AMD EPYC).", "BoltzTraP2, band interpolation and Boltzmann transport (32 atoms, 12 bands, 1,822 irreducible k-points): 3.9 min on 32 vCPUs (AMD EPYC).", "Together these used 5.6 vCPU-hours."]}}